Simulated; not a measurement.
{"formula": "NH4FePO4·H2O", "space_group": "Pc", "property": "electronic permittivity and Born charges", "method": {"name": "HSE06 perturbation theory, with the ions held, on the structure from r²SCAN+U+rVV10 (U = 2.5 eV on Fe), in its magnetic order", "program": "dft", "known_error": "In our tests of HSE06 on 15 magnetic insulators, beside four in which it gave no value or didn't finish, the electronic permittivity was typically 6% from the measured one, and no crystal's mean error was much over 10%, except in two compounds of Eu, whose values were 20 and 51% too high, but no tested crystal was molecular or hydrogen-bonded or was made of layers or chains."}, "notes": ["The indices and the reflectance, at normal incidence, hold well below the gap and above the vibrations, and the polarisability is by Clausius and Mossotti's relation. A single permittivity is a mean over directions, and the single index and the reflectance follow from the mean electronic permittivity. The principal indices are listed lowest first, and the birefringence is their spread.", "Tensors have x along a and y in the plane of a and b, and a Born tensor is that of the atom at its site's listed position, with a row for each direction of the field. An element's sites are numbered in the structure's order.", "The structure's stability wasn't tested in HSE06.", "The remaining notes are on the crystal's structure and ground state.", "In our tests on oxides, the gap in r²SCAN with a U missed measured ones by 0.5 eV on average, and was about as often too wide as too narrow.", "r²SCAN+U+rVV10 can choose the wrong magnetic order, or give one to a crystal that really has none.", "With a U, an order of the d orbitals can distort a crystal far more than it really does."], "caution": "The crystal's structure or ground state is in some doubt; see the notes after the results.", "structure": {"cell": {"a": 4.783, "b": 8.753, "c": 7.186, "beta": 128.32}, "sites": [["N", "2a", 0, 0.0298, 0], ["H", "2a", 0.1129, 0.1113, 0.1294], ["H", "2a", 0.1993, 0.0323, 0.5151], ["H", "2a", 0.3421, 0.2915, 0.8522], ["H", "2a", 0.5227, 0.3069, 0.1232], ["H", "2a", 0.8352, 0.0808, 0.8338], ["H", "2a", 0.8423, 0.0421, 0.5157], ["Fe", "2a", 0.8782, 0.4777, 0.0147], ["P", "2a", 0.4434, 0.3018, 0.513], ["O", "2a", 0.1393, 0.3256, 0.5245], ["O", "2a", 0.3616, 0.3711, 0.2849], ["O", "2a", 0.5257, 0.1306, 0.5294], ["O", "2a", 0.5702, 0.2847, 0.0113], ["O", "2a", 0.7869, 0.3891, 0.7205]], "relaxed_in": "r²SCAN+U+rVV10 (U = 2.5 eV on Fe)", "starting_structure": "a calculated one from the Materials Project"}, "values": {"electronic_permittivity": 2.62, "refractive_index": 1.62, "principal_refractive_indices": [1.593, 1.619, 1.644], "birefringence": 0.05, "reflectance_below_the_gap": 0.056, "electronic_polarisability_Å3_per_formula_unit": 9.88, "electronic_permittivity_tensor": [[2.67, 0, -0.04], [0, 2.54, 0], [-0.04, 0, 2.65]], "born_charges_e": [{"site": "N", "mean": -0.82, "tensor": [[-0.91, -0.01, -0.04], [0.05, -0.8, 0.2], [-0.04, 0.15, -0.75]]}, {"site": "H1", "mean": 0.41, "tensor": [[0.26, 0.01, 0.02], [0.01, 0.44, 0.16], [0.02, 0.15, 0.54]]}, {"site": "H2", "mean": 0.6, "tensor": [[0.91, 0.45, 0.05], [0.6, 0.66, 0.04], [0.06, 0.04, 0.22]]}, {"site": "H3", "mean": 0.54, "tensor": [[0.42, 0, -0.11], [0, 0.35, -0.05], [-0.03, -0.06, 0.86]]}, {"site": "H4", "mean": 0.61, "tensor": [[0.76, -0.12, -0.34], [-0.05, 0.36, 0.08], [-0.34, 0.12, 0.69]]}, {"site": "H5", "mean": 0.57, "tensor": [[0.24, -0.03, 0.08], [-0.03, 0.43, -0.46], [0.07, -0.32, 1.03]]}, {"site": "H6", "mean": 0.6, "tensor": [[0.94, -0.43, -0.05], [-0.54, 0.63, 0.04], [-0.05, 0.04, 0.24]]}, {"site": "Fe", "mean": 2.24, "tensor": [[2.39, -0.05, -0.11], [-0.17, 1.95, 0.13], [-0.1, 0.12, 2.38]]}, {"site": "P", "mean": 3.45, "tensor": [[3.44, 0.2, -0.02], [-0.01, 3.63, 0.04], [-0.1, -0.06, 3.28]]}, {"site": "O1", "mean": -1.67, "tensor": [[-2.42, 0.46, 0.1], [0.39, -1.33, 0.03], [0.15, 0.05, -1.27]]}, {"site": "O2", "mean": -1.79, "tensor": [[-1.65, -0.18, 0.18], [-0.12, -1.39, 0.31], [0.26, 0.39, -2.31]]}, {"site": "O3", "mean": -1.86, "tensor": [[-1.64, 0.17, -0.05], [0.25, -2.49, 0.21], [-0.06, 0.14, -1.45]]}, {"site": "O4", "mean": -1.07, "tensor": [[-1.05, -0.18, 0.27], [-0.14, -0.94, -0.04], [0.18, -0.05, -1.22]]}, {"site": "O5", "mean": -1.81, "tensor": [[-1.69, -0.39, 0.01], [-0.29, -1.5, -0.43], [-0.01, -0.51, -2.23]]}]}, "ground_state": {"method": "r²SCAN+U+rVV10", "program": "dft", "energy_above_hull_meV_per_atom": 0, "magnetic_order": "antiferromagnetic"}, "notes_on_the_results": {"notes": ["Light that passes straight through the layers has indices of 1.619 and 1.644, which differ by 0.024.", "The remaining notes are on the crystal's structure and ground state.", "The crystal's relaxation began in space group Pmn2_1 with 28 atoms in the primitive cell, and didn't keep that symmetry.", "The lowest calculated mixture of competing phases rests on the fitted energy of Fe, with which that metal's compounds are usually off by 0.1 eV for each of its atoms, and seldom by over 0.3. Alloys and other metal-rich compounds of Fe are left out in r²SCAN+U+rVV10, and one of them might lower the mixture."]}, "run_times": {"this_property": ["HSE06 single point (56 atoms, 6 k-points, spin-polarised): 11 min on 16 vCPUs (Intel Xeon).", "HSE06 DFPT permittivity and Born charges with their ground state (56 atoms, 6 k-points, further k-points of its own for the field's response, spin-polarised): 5.6 min on 32 vCPUs (Intel Xeon).", "Together these used 6.0 vCPU-hours."]}}